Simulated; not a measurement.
{"formula": "LiScP2O7", "space_group": "P2_1", "property": "Pockels effect", "method": {"name": "r²SCAN perturbation theory for χ⁽²⁾, the Raman tensors, the Born charges and the vibrations at Γ, in a clamped cell at 0 K and at low optical frequency", "program": "The DFT code, with our own scripts for combining those by Veithen, Gonze and Ghosez's formula", "known_error": "In our tests on ten bulk crystals with gaps over 1.5 eV in r²SCAN, a main entry was typically 16% from the measured one and 0.6 to 1.3 times it, but three or four times off against films of AlN and GaN, and other entries were rougher."}, "notes": ["r is in Voigt's notation, with x along a, y along b and z normal to both. Symmetry gives the entries that aren't listed, and all change sign in the inverted crystal.", "Each largest value is over all polarisations of the light and directions of the field. The field's sense, which isn't given, is the one that makes r positive, and its parts' signs follow that.", "A field E changes the refractive index n by −n³rE/2.", "The electrons' and the ions' parts are given for the six largest entries only.", "The remaining notes are on the crystal's structure and ground state.", "The gap in r²SCAN is typically 20 to 30% too narrow, by our tests."], "structure": {"cell": {"a": 4.942, "b": 8.392, "c": 7.066, "beta": 109.56}, "sites": [["Li", "2a", 0.1831, 0, 0.1604], ["Sc", "2a", 0.2142, 0.3543, 0.2321], ["P", "2a", 0.2086, 0.0684, 0.5782], ["P", "2a", 0.4044, 0.676, 0.0325], ["O", "2a", 0.0523, 0.5301, 0.3657], ["O", "2a", 0.1377, 0.1522, 0.3765], ["O", "2a", 0.2025, 0.8185, 0.992], ["O", "2a", 0.2419, 0.5192, 0.0145], ["O", "2a", 0.3988, 0.1974, 0.7364], ["O", "2a", 0.3914, 0.9221, 0.5838], ["O", "2a", 0.3966, 0.1762, 0.0912]], "relaxed_in": "r²SCAN", "starting_structure": "a measured one from the Crystallography Open Database"}, "values": {"largest_r_pm_per_V": 1.88, "largest_n3r_pm_per_V": 8.2, "largest_n3r_over_the_permittivity_along_the_field_pm_per_V": 1.23, "of_the_largest_r": {"light_polarised": "at θ = 67° from z and φ = 98° from x", "field": "at θ = 69° from z and φ = 93° from x", "electrons_part_pm_per_V": 0.42, "ions_part_pm_per_V": 1.46, "clamped_permittivity_along_the_field": 6.69, "vibrations_that_give_most": [{"frequency_cm-1": 379, "part_pm_per_V": 0.8, "kinetic_energy": "61% on O and 32% on Sc"}]}, "r_pm_per_V": {"r22": 1.86, "r32": 1.18, "r43": 0.75, "r61": -0.73, "r63": -0.54, "r52": -0.4, "r41": -0.38, "r12": -0.31}, "electrons_parts_pm_per_V": {"r22": 0.41, "r32": 0.18, "r43": 0.18, "r61": -0.41, "r63": -0.2, "r52": -0.21}, "ions_parts_pm_per_V": {"r22": 1.45, "r32": 1.0, "r43": 0.57, "r61": -0.32, "r63": -0.34, "r52": -0.19}, "refractive_indices_for_light_polarised": {"at θ = 11° from z and φ = 0° from x": 1.614, "along b": 1.635, "at θ = 79° from z and φ = 180° from x": 1.651}}, "ground_state": {"method": "r²SCAN", "program": "dft", "energy_above_hull_meV_per_atom": 0, "magnetic_order": "none"}, "notes_on_the_results": {"notes": ["The electrons' response keeps r²SCAN's own gap, which is about 5.5 eV on its k-mesh, though a mesh can miss the band edges. The cell is clamped, as above its acoustic resonances, so the part that a piezoelectric strain adds is left out.", "The product n³r is largest for about the same light and field as r.", "The ratio of n³r to the clamped permittivity along the field is largest for about the same light and field as r."]}, "run_times": {"this_property": ["r²SCAN DFPT Raman tensors and χ⁽²⁾ with their ground state (22 atoms, 24 k-points, further k-points of its own for the field's response): 42 s on 16 vCPUs (AMD EPYC).", "r²SCAN DFPT Γ-point phonons, permittivity and Born charges with their ground state (22 atoms, 40 k-points, further k-points of its own for the field's response): 60 s on 16 vCPUs (AMD EPYC).", "Together these used 27 vCPU-minutes."]}}